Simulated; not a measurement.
{"formula": "C17H18O4", "space_group": "Cc", "property": "Bader charges", "method": {"name": "r²SCAN+rVV10, with Bader's analysis of the density", "program": "our DFT code", "known_error": "In our tests on over 100 crystals, our DFT code's and VASP's mean charges of an element differed by 0.01 e in the median, and by about 0.3 e at most, in perchlorates, where our DFT code's match a calculation with all the electrons."}, "notes": ["Sites are numbered by element in the order of the structure's list, and are given only where an element's atoms differ by 0.05 e or more.", "A Bader charge is not an oxidation state: in a salt it's usually smaller, and in an alloy it also counts how the atoms share the space.", "Our own script averages the atoms' charges, and gives any maximum of the density on a bond between two like atoms of a non-metal or metalloid to those atoms.", "The remaining notes are on the crystal's structure and ground state.", "In a crystal of molecules, the gap in r²SCAN+rVV10 was typically 35 to 45% narrower than by G₀W₀ in our tests."], "structure": {"cell": {"a": 21.327, "b": 7.609, "c": 8.882, "beta": 97.8}, "sites": [["C", "4a", 0, 0.0194, 0], ["C", "4a", 0.0077, 0.1519, 0.5742], ["C", "4a", 0.0142, 0.4999, 0.6848], ["C", "4a", 0.0436, 0.1447, 0.9881], ["C", "4a", 0.0641, 0.2495, 0.5839], ["C", "4a", 0.0674, 0.4193, 0.6393], ["C", "4a", 0.1086, 0.158, 0.0652], ["C", "4a", 0.1261, 0.1127, 0.217], ["C", "4a", 0.1546, 0.2301, -0.0159], ["C", "4a", 0.1881, 0.1368, 0.2866], ["C", "4a", 0.2166, 0.2503, 0.051], ["C", "4a", 0.2338, 0.204, 0.2047], ["C", "4a", 0.2476, 0.3684, 0.8258], ["C", "4a", 0.3146, 0.1958, 0.4177], ["C", "4a", 0.4024, 0.1468, 0.7638], ["C", "4a", 0.4546, 0.2676, 0.1212], ["C", "4a", 0.4577, 0.0926, 0.1728], ["H", "4a", 0.0171, 0.3663, 0.2262], ["H", "4a", 0.0293, 0.253, 0.9112], ["H", "4a", 0.0911, 0.0599, 0.2825], ["H", "4a", 0.1049, 0.1908, 0.5438], ["H", "4a", 0.1109, 0.4938, 0.6441], ["H", "4a", 0.1405, 0.2675, 0.8668], ["H", "4a", 0.2005, 0.1024, 0.4052], ["H", "4a", 0.2113, 0.4708, 0.8172], ["H", "4a", 0.2301, 0.257, 0.7538], ["H", "4a", 0.2905, 0.4216, 0.7899], ["H", "4a", 0.2902, 0.2813, 0.49], ["H", "4a", 0.3062, 0.058, 0.4437], ["H", "4a", 0.3652, 0.2223, 0.4371], ["H", "4a", 0.3547, 0.1718, 0.7889], ["H", "4a", 0.3656, 0.2854, 0.1388], ["H", "4a", 0.4151, 0.2433, 0.6818], ["H", "4a", 0.4358, 0.1562, 0.868], ["H", "4a", 0.4529, 0.4569, 0.4396], ["O", "4a", 0.2643, 0.3143, -0.0206], ["O", "4a", 0.2952, 0.234, 0.2615], ["O", "4a", 0.3996, 0.3589, 0.1107], ["O", "4a", 0.4016, 0.027, 0.2043]], "relaxed_in": "r²SCAN+rVV10", "starting_structure": "a measured one from the Crystallography Open Database"}, "values": {"mean_charges_e": {"C": 0.19, "H": 0.08, "O": -1.17}, "charges_of_unlike_sites_e": {"C1": -0.05, "C2": 0.01, "C3": -0.03, "C4": -0.05, "C5": -0.04, "C6": -0.03, "C7": 0.0, "C8": -0.03, "C9": -0.04, "C10": -0.04, "C11": 0.51, "C12": 0.51, "C13": 0.46, "C14": 0.47, "C15": 0.45, "C16": 0.55, "C17": 0.5, "H1": 0.07, "H2": 0.06, "H3": 0.07, "H4": 0.04, "H5": 0.05, "H6": 0.07, "H7": 0.05, "H8": 0.04, "H9": 0.03, "H10": 0.06, "H11": 0.03, "H12": 0.05, "H13": 0.06, "H14": 0.04, "H15": 0.64, "H16": 0.04, "H17": 0.06, "H18": 0.05}, "mean_basin_volumes_Å3": {"C": 10.0, "H": 6.4, "O": 14.8}}, "ground_state": {"method": "r²SCAN+rVV10", "program": "our DFT code", "energy_above_hull_meV_per_atom": 226, "magnetic_order": "none"}, "notes_on_the_results": {"notes": ["The basins leave out 3% of the cell, where the density is under 0.001 electrons per bohr³.", "The remaining notes are on the crystal's structure and ground state.", "Its volume ends 7% smaller than in the measured structure from which it began. The calculation leaves out thermal and zero-point expansion."]}, "run_times": {"this_property": ["Our DFT code, r²SCAN+rVV10 single point with Bader charges (78 atoms, 60 k-points): 73 s on 16 vCPUs (Intel Xeon)."]}}